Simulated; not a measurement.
{"formula": "Mg2Ni3In2", "space_group": "R-3m", "property": "orbital make-up of the electronic states", "method": {"name": "r²SCAN, with Löwdin's projections of the states", "program": "our DFT code", "known_error": "In our tests on 61 crystals, our DFT code and VASP agreed within 0.05 eV on a centre and 1 point on a share nine times in ten, but another choice of orbitals often changes a share by 10 to 60% of itself, and typically moves a centre by 0.1 eV, or by 0.3 for an early metal's d and 0.7 for a metal's p."}, "notes": ["Our DFT code projects the states on free atoms' orbitals, made orthogonal by Löwdin's method, and our own script averages over energy, so counts and shares are approximate.", "A shell's centre is the mean energy of the middle 80% of its filled states, over all its element's atoms, and its marks are the means around their 10% and 90% points. Its count includes its share of the bonds, so a formally empty shell has one too.", "Energies are from the Fermi level, and states are counted down to −12 eV, or −17 for In 5s and In 5p. A shell may have gaps between its marks, so its centre is a mean and needn't be a level. Weight in a distant band can pull a mark far out, and the centre too.", "Densities of states are of both spins, and are converged to about 5%, except beside narrow peaks and in dips. Those at the Fermi level are averaged over about 0.1 eV, so beside a steep edge they take in its tail.", "The rest of the states lies in shells that aren't named, such as most elements' outer s, or in no orbital, as between the atoms. Most metals' empty p shells aren't projected on, so their neighbours' counts and shares take in part of that weight.", "These states are calculated without spin–orbit coupling, which would split In 5p."], "caution": "The crystal's structure or ground state is in some doubt; see the notes after the results.", "values": {"filled_shells": {"Ni 3d": {"electrons_per_atom": 9.1, "centre_eV": -1.55, "lower_mark_eV": -2.6, "upper_mark_eV": -0.8}, "In 5s": {"electrons_per_atom": 1.2, "centre_eV": -5.99, "lower_mark_eV": -8.6, "upper_mark_eV": -2.6}, "In 5p": {"electrons_per_atom": 2.5, "centre_eV": -3.15, "lower_mark_eV": -6.8, "upper_mark_eV": -0.7}}, "states_at_the_fermi_level_per_eV_per_atom": 0.35, "mean_states_per_eV_per_atom_in_ranges_from_the_fermi_level": {"−1.5 to 0 eV": 1.57, "−0.3 to 0 eV": 0.45, "0 to 0.3 eV": 0.29, "0 to 1.5 eV": 0.32}, "shares_at_the_fermi_level_percent": {"Ni 3d": 48, "In 5p": 26, "In 5s": 4, "the rest": 23}, "states_at_the_fermi_level_per_eV_per_atom_of_its_element": {"Ni 3d": 0.39, "In 5s": 0.043, "In 5p": 0.32}}, "structure": {"cell": {"a": 4.327, "c": 20.773}, "sites": [["Mg", "6c", 0, 0, 0.3769], ["Ni", "3a", 0, 0, 0], ["Ni", "6c", 0, 0, 0.2539], ["In", "6c", 0, 0, 0.126]], "relaxed_in": "r²SCAN", "starting_structure": "a calculated one from the Alexandria database"}, "ground_state": {"method": "r²SCAN", "program": "our DFT code", "energy_above_hull_meV_per_atom": 30, "magnetic_order": "none"}, "notes_on_the_results": {"notes": ["Within 1.5 eV of the Fermi level the density of states, per eV and atom and averaged over about 0.1 eV, is highest (3.68) at −1.20 eV. It stays above half of that from −1.63 to −0.98 eV, which reaches beyond those 1.5 eV. Within 1.5 eV of the Fermi level it is lowest (0.28) at +0.20 eV.", "The remaining notes are on the crystal's structure and ground state.", "Another structure of this formula, one built by analogy with a form of Mg₂Ni₃Sn₂, in space group R3m, lies 27 meV per atom below the crystal."]}, "run_times": {"this_property": ["Our DFT code, r²SCAN single point with density of states (7 atoms, 10×10×10 k-mesh, 18×18×18 k-mesh for the density of states): 24 s on 16 vCPUs (Intel Xeon)."]}}